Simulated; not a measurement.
{"formula": "Hf6MoPt", "space_group": "I4/mmm", "property": "relaxed structure and formation energy", "method": {"name": "r²SCAN", "program": "dft", "known_error": "On alloys and other crystals with few anions or none in our tests, it missed measured formation enthalpies by 0.05 eV per atom and volumes by 1.5% on average. Its competing phases and elements may have used any of our builds. Put on one zero, their energies agreed within 0.13 meV per atom in nine of ten, but about one magnetic run in fifty ended in another state."}, "notes": ["A learned potential took the relaxation's first steps, and DFT finished it. No distortion of lower symmetry was looked for, except any that an order of spins or orbitals brings, so the crystal may be unstable against one.", "The values with spin–orbit coupling rest on a further run, with no atom moved. All the others leave it out.", "The hull is built from a list of measured and predicted phases of these elements, in the same method. Most of those were relaxed by a learned potential and then loosely by DFT, which in a few left the potential's cell as it was.", "In our tests the cohesive energies of 22 transition metals missed by 0.4 eV per atom on average, and a compound carries its elements' errors in proportion.", "The states at the Fermi level are averaged over about 0.1 eV.", "A label such as Hf1 counts that element's sites, in the structure's order.", "The formation energy is relative to hcp Hf, bcc Mo and fcc Pt.", "Our list of phases has no other structure of this formula, so none was compared."], "structure": {"cell": {"a": 4.644, "c": 14.873}, "sites": [["Hf", "4e", 0, 0, 0.2449], ["Hf", "8g", 0, 0.5, 0.1106], ["Mo", "2a", 0, 0, 0], ["Pt", "2b", 0, 0, 0.5]], "relaxed_in": "r²SCAN", "before_relaxation": {"source": "a calculated one from the Alexandria database", "space_group": "I4/mmm", "cell": {"a": 4.659, "c": 14.849}, "sites": [["Hf", "4e", 0, 0, 0.2453], ["Hf", "8g", 0, 0.5, 0.1111], ["Mo", "2a", 0, 0, 0], ["Pt", "2b", 0, 0, 0.5]]}}, "values": {"formation_energy_eV_per_atom": -0.271, "energy_above_hull_meV_per_atom": 83, "cohesive_energy_eV_per_atom": 6.46, "band_gap_eV": 0.0, "states_at_fermi_level_per_eV_per_atom": 1.04, "unenhanced_sommerfeld_coefficient_mJ_per_K2_per_mol_of_atoms": 2.44, "density_g_per_cm3": 14.1, "volume_Å3_per_atom": 20.05, "magnetic_order": "none", "formation_energy_with_spin_orbit_eV_per_atom": -0.275, "band_gap_with_spin_orbit_eV": 0.0, "states_at_fermi_level_with_spin_orbit_per_eV_per_atom": 1.05, "dimensions_of_bonding": 3, "is_polar": false, "nearest_neighbours_Å": {"Hf–Mo": 2.85, "Hf–Pt": 2.85, "Hf–Hf": 3.06}, "neighbours": {"Hf1": "12 Hf (4 at 3.06, 4 at 3.16 and 4 at 3.29 Å)", "Hf2": "2 Mo at 2.85 Å, 2 Pt at 2.85 Å and 9 Hf at 3.06 to 3.29 Å", "Mo": "8 Hf at 2.85 Å and 4 Pt at 3.28 Å", "Pt": "8 Hf at 2.85 Å and 4 Mo at 3.28 Å [distorted cuboctahedron]"}, "lowest_mixture_of_other_formulas": [{"formula": "Hf9Mo4Pt", "space_group": "P6_3/mmc", "share_of_atoms": 0.438, "formation_energy_eV_per_atom": -0.266, "structure_is_by_analogy": true}, {"formula": "Hf2Pt", "space_group": "Fd-3m", "share_of_atoms": 0.281, "formation_energy_eV_per_atom": -0.846, "structure_is_by_analogy": true}, {"formula": "Hf", "share_of_atoms": 0.281}], "energy_above_that_mixture_meV_per_atom": 83}, "notes_on_the_results": {"notes": ["No lower state came from starting with parallel or opposed spins."]}, "run_times": {"relaxation_and_ground_state": ["The learned potential PET-MAD, first guess at the structure, which DFT may not use (8 atoms): 14 s on 4 vCPUs (Intel Xeon).", "r²SCAN single point, 21 runs: from 15 s (8 atoms, 256 k-points, light settings) to 96 s (8 atoms, 243 k-points, spin-polarised, light settings) on 4 vCPUs (Intel Xeon), summing to 14 min.", "r²SCAN relaxation (8 atoms, 243 k-points, 5 steps): 27 s on 4 vCPUs (Intel Xeon).", "r²SCAN relaxation (8 atoms, 576 k-points, 4 steps): 14 s on 16 vCPUs (Intel Xeon).", "r²SCAN single point with band energies (8 atoms, 288 k-points, bands at 128 k-points): 40 s on 4 vCPUs (Intel Xeon).", "r²SCAN single point with density of states (8 atoms, 147 k-points, 1,176-point k-mesh for the density of states): 31 s on 4 vCPUs (Intel Xeon).", "r²SCAN+SOC single point with density of states (8 atoms, 147 k-points, 1,176-point k-mesh for the density of states): 27 s on 16 vCPUs (Intel Xeon).", "Together these used 72 vCPU-minutes."]}}